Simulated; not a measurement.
{"formula": "AgCuAl2O4", "space_group": "P-6m2", "property": "Seebeck coefficient against doping and temperature", "of": {"carriers": "electrons"}, "method": {"name": "Boltzmann equation at a constant relaxation time, on r²SCAN's bands with spin–orbit coupling", "program": "The DFT code and BoltzTraP2 26.3.1", "known_error": "In our only tests with gaps over 1 eV in r²SCAN, on three oxides and TiCoSb, whose gaps reach 2.2 eV, it fell short of all 14 measured coefficients, typically by a third. Our checks add no k-points between the lines that a note describes, so a value can occasionally be off by several times what they show, above all where many bands cross near an edge, as in a supercell."}, "notes": ["Each mass is that of one parabolic band with as many electrons and the same conductivity or Seebeck coefficient. Those are of the electrons alone, and count the undoped crystal's own among them.", "The values without an axis are for grains of all orientations side by side.", "While one sign of carrier conducts, the coefficient depends on how the relaxation time changes with energy, and not on its length. The second set of values has scattering in proportion to the density of states, which in doped crystals missed measurements by more, nearly always falling short, and sometimes had the wrong sign.", "The highest power factor is sought among the dopings of 10¹⁷ to 10²¹ per cm³ that give the coefficient the carriers' own sign, and leave the Fermi level within 0.5 eV of the gap.", "Doping only moves the Fermi level in the static crystal's bands, which is crude at 10²¹ per cm³. Phonon drag and polarons are left out, and whether the crystal can be so doped or so heated isn't calculated.", "The remaining notes are on the crystal's structure and ground state.", "r²SCAN binds monovalent Cu in oxides too weakly against divalent Cu and the metal, by about 0.1 eV for each Cu atom in our test against measurement. So it makes Cu₂O unstable against CuO and Cu, though the real one is stable.", "r²SCAN puts Cu's and Ag's filled d levels too high, so such a compound's gap is typically 0.8 to 1.5 eV too narrow, and can close."], "caution": "Some of these results are doubtful; see the notes after them.", "structure": {"cell": {"a": 2.864, "c": 11.775}, "sites": [["Ag", "1a", 0, 0, 0], ["Cu", "1d", "1/3", "2/3", 0.5], ["Al", "2i", "2/3", "1/3", 0.2606], ["O", "2g", 0, 0, 0.1794], ["O", "2h", "1/3", "2/3", 0.3421]], "relaxed_in": "r²SCAN", "starting_structure": "a calculated one from the Open Quantum Materials Database"}, "values": {"net_doping_per_cm3": [1e+18, 1e+19, 1e+20, 1e+21], "seebeck_coefficient_microvolt_per_K": {"300 K": [-489, -294, -121, -22], "600 K": [-580, -383, -194, -46], "900 K": [-597, -433, -240, -73]}, "seebeck_coefficient_with_scattering_by_density_of_states_microvolt_per_K": {"300 K": [-437, -243, -78, 13], "600 K": [-522, -325, -138, 7], "900 K": [-564, -374, -180, -11]}, "seebeck_coefficient_by_axis_microvolt_per_K": {"a": {"300 K": [-488, -293, -121, -36], "600 K": [-584, -387, -200, -69], "900 K": [-567, -447, -256, -105]}, "c": {"300 K": [-490, -294, -122, -12], "600 K": [-578, -380, -190, -28], "900 K": [-618, -424, -229, -46]}}, "conductivity_over_relaxation_time_1e18_per_ohm_m_s": {"300 K": [0.032, 0.32, 3.0, 18], "600 K": [0.028, 0.27, 2.6, 16], "900 K": [0.024, 0.23, 2.1, 14]}, "conductivity_over_relaxation_time_by_axis_1e18_per_ohm_m_s": {"a": {"300 K": [0.018, 0.18, 1.7, 11], "600 K": [0.016, 0.16, 1.5, 10], "900 K": [0.015, 0.14, 1.3, 9.6]}, "c": {"300 K": [0.059, 0.59, 5.5, 30], "600 K": [0.051, 0.51, 4.8, 26], "900 K": [0.043, 0.41, 3.8, 22]}}, "undoped_seebeck_coefficient_microvolt_per_K": {"600 K": -487, "900 K": -243}, "undoped_seebeck_coefficient_with_scattering_by_density_of_states_microvolt_per_K": {"600 K": -987, "900 K": -614}, "undoped_seebeck_coefficient_by_axis_microvolt_per_K": {"a": {"600 K": 38, "900 K": 128}, "c": {"600 K": -1098, "900 K": -751}}, "undoped_conductivity_over_relaxation_time_1e18_per_ohm_m_s": {"600 K": 8.1e-05, "900 K": 0.0069}, "undoped_conductivity_over_relaxation_time_by_axis_1e18_per_ohm_m_s": {"a": {"600 K": 6.5e-05, "900 K": 0.006}, "c": {"600 K": 0.00011, "900 K": 0.0087}}, "undoped_carriers_of_each_sign_per_cm3": {"600 K": 2200000000000000.0, "900 K": 2.1e+17}, "fermi_level_above_the_conduction_band_bottom_eV": {"300 K": [-0.08, -0.02, 0.07, 0.29], "600 K": [-0.22, -0.1, 0.03, 0.27], "900 K": [-0.39, -0.21, -0.02, 0.24]}, "conductivity_mass_in_electron_masses": {"300 K": [0.88, 0.89, 0.95, 1.6], "600 K": [1.0, 1.0, 1.1, 1.8], "900 K": [1.2, 1.2, 1.3, 2.1]}, "seebeck_mass_in_electron_masses": {"300 K": [0.97, 0.97, 0.98, 0.74], "600 K": [0.98, 0.98, 0.98, 0.78], "900 K": [0.97, 0.97, 0.97, 0.84]}, "highest_power_factor_over_relaxation_time_1e10_W_per_m_K2_s": {"300 K": 4.4, "600 K": 10, "900 K": 14}, "doping_at_that_power_factor_per_cm3": {"300 K": 8e+19, "600 K": 2e+20, "900 K": 2e+20}, "seebeck_coefficient_at_that_power_factor_microvolt_per_K": {"300 K": -138, "600 K": -160, "900 K": -174}, "gap_of_these_bands_eV": 1.26}, "ground_state": {"method": "r²SCAN", "program": "dft", "energy_above_hull_meV_per_atom": 27, "magnetic_order": "none"}, "notes_on_the_results": {"notes": ["The undoped crystal's own electrons and holes change the coefficient by 10 μV/K or more up to 10¹⁸ per cm³ at 900 K, and the second set's often at heavier doping and lower temperature too. Those values hang on the gap, and on giving electrons and holes the same relaxation time. r²SCAN usually makes a gap too narrow. HSE06 gives these bands a gap of 2.34 eV.", "The bands have a gap of 1.26 eV, against a gap of 1.26 eV without spin–orbit coupling.", "Within 0.3 eV of their bottom, the conduction bands have minima at Γ (one valley).", "The sums count the calculated bands' states within 1.2 eV of the band edges, with BoltzTraP2's limit on the Fermi function's argument (fd._FD_XMAX) set to 60. For the second set, our script finds the mean squared velocity at each energy in bins of 0.005 meV, on up to eight randomly shifted k-meshes.", "BoltzTraP2 interpolated the bands from 330 k-points that symmetry leaves distinct, and misses further points near the edges by about 1 meV. The crystal's lattice planes lie up to 11.8 Å apart, so each k-point near a band edge was put on a line of 16 across the zone, at right angles to those planes. As a check, the sums were repeated with lines of half as many, and with a Fourier series that is smoother from one line to the next, each time with other random shifts. That changes the given tables of Seebeck coefficients and conductivities by 1% or less, with a coefficient's size taken as at least 86 μV/K and at most 500.", "The undoped values hang on the gap, and the coefficient above all on the assumption that electrons and holes have the same relaxation time. At 600 K they hold only for a perfect crystal, since a real one's defects can outnumber so few carriers. At 300 K so few carriers cross the gap that they aren't given."]}, "run_times": {"this_property": ["r²SCAN+SOC single point with band energies, 2 runs (8 atoms, 128 k-points): 10 s (bands at 63 k-points) and 13 s (bands at 119 k-points) on 16 vCPUs (AMD EPYC).", "r²SCAN+SOC single point with band energies (8 atoms, 128 k-points, bands at 194 k-points): 52 s on 4 vCPUs (Intel Xeon).", "BoltzTraP2, band interpolation and Boltzmann transport, 3 runs (8 atoms, 10 bands): from 20 s (186 irreducible k-points) to 35 s (330 irreducible k-points) on 4 vCPUs (AMD EPYC), summing to 88 s.", "BoltzTraP2, band interpolation and search for valleys (8 atoms, 10 bands, 142 irreducible k-points): 3 s on 4 vCPUs (Intel Xeon).", "Together these used 16 vCPU-minutes."]}}